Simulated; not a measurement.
{"formula": "Ba3(BO3)(PO4)", "space_group": "P6_3mc", "property": "effective masses", "method": {"name": "r²SCAN without spin–orbit coupling or phonons, as the bare bands' conductivity masses, averaged over each edge's carriers at 300 K", "program": "The DFT code and BoltzTraP2 26.3.1", "known_error": "In our tests against HSE06 with spin–orbit coupling, r²SCAN's mean masses were 8% off for the electrons of 12 semiconductors and 13% off for the holes of nine, which were mostly too light."}, "notes": ["A carrier's mass is the harmonic mean over directions.", "The distance to the next band is the least at one k-point, among the states within 0.1 eV of the edge.", "Values are capped at 50 mₑ. A heavier mass is only rough, and the interpolation's noise can make it far too light.", "The remaining notes are on the crystal's structure and ground state.", "The gap in r²SCAN is typically 20 to 30% too narrow, by our tests."], "structure": {"cell": {"a": 5.521, "c": 14.722}, "sites": [["Ba", "2a", 0, 0, 0], ["Ba", "2b", "1/3", "2/3", 0.1212], ["Ba", "2b", "1/3", "2/3", 0.8373], ["B", "2b", "1/3", "2/3", 0.4787], ["P", "2a", 0, 0, 0.2231], ["O", "2a", 0, 0, 0.3276], ["O", "6c", 0.1511, 0.8489, 0.6866], ["O", "6c", 0.4786, 0.5214, 0.478]], "relaxed_in": "r²SCAN", "starting_structure": "a calculated one from the Materials Project"}, "values": {"electron_mass_mₑ": 0.71, "electron_masses_by_direction_mₑ": {"in the ab plane": 0.66, "along c": 0.82}, "electron_density_of_states_mass_mₑ": 0.69, "effective_density_of_conduction_states_at_300_K_per_cm3": 1.4e+19, "conduction_bottom_at": "Γ", "distance_to_the_next_conduction_band_eV": 0.19, "hole_mass_mₑ": 2.3, "hole_masses_by_direction_mₑ": {"in the ab plane": 1.5, "along c": "over 50"}, "hole_density_of_states_mass_mₑ": 4.1, "effective_density_of_valence_states_at_300_K_per_cm3": 2.1e+20, "valence_top_at": "Γ", "distance_to_the_next_valence_band_eV": 0.0}, "ground_state": {"method": "r²SCAN", "program": "dft", "energy_above_hull_meV_per_atom": 29, "magnetic_order": "none"}, "notes_on_the_results": {"notes": ["Holes, whose edge lies at Γ: 1.53 mₑ in the ab plane and 2300 along c, with a harmonic mean of 2.30. Their density-of-states mass, with all bands and valleys, is 4.06 mₑ. Two bands meet at the edge."]}, "run_times": {"this_property": ["r²SCAN single point with band energies, 3 runs (24 atoms, 32 k-points): from 16 s (bands at 1 k-point) to 31 s (bands at 20 k-points) on 4 vCPUs (AMD EPYC), summing to 68 s.", "r²SCAN single point with band energies, 4 runs (24 atoms, 32 k-points): from 9 s (bands at 41 k-points) to 2.1 min (bands at 320 k-points) on 16 vCPUs (AMD EPYC), summing to 3.4 min.", "BoltzTraP2, band interpolation and Boltzmann transport (24 atoms, 4 bands, 101 irreducible k-points): 7 s on 4 vCPUs (AMD EPYC).", "Together these used 60 vCPU-minutes."]}}